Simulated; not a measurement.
{"formula": "Sc4Pt3Al16", "space_group": "P4/mmm", "property": "relaxed structure and formation energy", "method": {"name": "r²SCAN", "program": "dft", "known_error": "On alloys and other crystals with few anions or none in our tests, it missed measured formation enthalpies by 0.05 eV per atom and volumes by 1.5% on average. Its competing phases and elements may have used any of our builds. Put on one zero, their energies agreed within 0.13 meV per atom in nine of ten, but about one magnetic run in fifty ended in another state."}, "notes": ["A learned potential took the relaxation's first steps, and DFT finished it. No distortion of lower symmetry was looked for, except any that an order of spins or orbitals brings, so the crystal may be unstable against one.", "The values with spin–orbit coupling rest on a further run, with no atom moved. All the others leave it out.", "The hull is built from a list of measured and predicted phases of these elements, in the same method. Most of those were relaxed by a learned potential and then loosely by DFT, which in a few left the potential's cell as it was.", "In our tests the cohesive energies of 22 transition metals missed by 0.4 eV per atom on average, and a compound carries its elements' errors in proportion.", "The states at the Fermi level are averaged over about 0.1 eV.", "A label such as Pt1 counts that element's sites, in the structure's order.", "The formation energy is relative to hcp Sc (ferromagnetic in r²SCAN, unlike the real metal; the moments lower that metal by about 40 meV per Sc atom), fcc Pt and fcc Al.", "Our list of phases has no other structure of this formula, so none was compared."], "structure": {"cell": {"a": 6.032, "c": 10.938}, "sites": [["Sc", "4i", 0, 0.5, 0.1884], ["Pt", "1a", 0, 0, 0], ["Pt", "2e", 0, 0.5, 0.5], ["Al", "2g", 0, 0, 0.2238], ["Al", "2h", 0.5, 0.5, 0.1956], ["Al", "4j", 0.2858, 0.2858, 0], ["Al", "8r", 0.2545, 0.2545, 0.3727]], "relaxed_in": "r²SCAN", "before_relaxation": {"source": "a calculated one from the Alexandria database", "space_group": "P4/mmm", "cell": {"a": 6.072, "c": 10.951}, "sites": [["Sc", "4i", 0, 0.5, 0.1886], ["Pt", "1a", 0, 0, 0], ["Pt", "2e", 0, 0.5, 0.5], ["Al", "2g", 0, 0, 0.2249], ["Al", "2h", 0.5, 0.5, 0.1958], ["Al", "4j", 0.2859, 0.2859, 0], ["Al", "8r", 0.2553, 0.2553, 0.3719]]}}, "values": {"formation_energy_eV_per_atom": -0.664, "energy_above_hull_meV_per_atom": 68, "cohesive_energy_eV_per_atom": 4.6, "band_gap_eV": 0.0, "states_at_fermi_level_per_eV_per_atom": 0.2, "unenhanced_sommerfeld_coefficient_mJ_per_K2_per_mol_of_atoms": 0.47, "density_g_per_cm3": 4.99, "volume_Å3_per_atom": 17.3, "magnetic_order": "none", "formation_energy_with_spin_orbit_eV_per_atom": -0.661, "band_gap_with_spin_orbit_eV": 0.0, "states_at_fermi_level_with_spin_orbit_per_eV_per_atom": 0.2, "dimensions_of_bonding": 3, "is_polar": false, "nearest_neighbours_Å": {"Pt–Al": 2.44, "Al–Al": 2.58, "Sc–Al": 2.93}, "neighbours": {"Sc": "12 Al at 2.93 to 3.04 Å", "Pt1": "6 Al (4 at 2.44 and 2 at 2.45 Å) [octahedron]", "Pt2": "8 Al at 2.55 Å [cube]", "Al1 and Al3": "1 Pt at 2.44 to 2.45 Å, 4 Al at 2.58 to 2.81 Å and 4 Sc at 2.98 to 3.04 Å", "Al2": "8 Al (4 at 2.81 and 4 at 2.85 Å) and 4 Sc at 3.02 Å [cuboctahedron]", "Al4": "2 Pt at 2.55 Å, 7 Al at 2.71 to 3.07 Å and 2 Sc at 2.93 Å"}, "shortest_distances_of_other_pairs_Å": {"Sc–Pt": 3.41}, "lowest_mixture_of_other_formulas": [{"formula": "Sc4Pt9Al24", "space_group": "P-1", "share_of_atoms": 0.536, "formation_energy_eV_per_atom": -0.949, "structure_is_by_analogy": true}, {"formula": "ScAl3", "space_group": "Pm-3m", "share_of_atoms": 0.464, "formation_energy_eV_per_atom": -0.481, "structure_is_from": "the Materials Project"}], "energy_above_that_mixture_meV_per_atom": 68}, "notes_on_the_results": {"notes": ["The relaxed crystal is itself among the listed phases, one from Alexandria.", "No lower state came from starting with parallel spins."]}, "run_times": {"relaxation_and_ground_state": ["The learned potential PET-MAD, first guess at the structure, which DFT may not use (23 atoms): 9 s on 4 vCPUs (AMD EPYC).", "r²SCAN single point, 2 runs (23 atoms): 16 s (96 k-points, light settings) and 18 s (36 k-points, spin-polarised) on 4 vCPUs (AMD EPYC).", "r²SCAN single point, 3 runs (23 atoms): from 8 s (96 k-points, spin-polarised, light settings) to 10 s (216 k-points) on 16 vCPUs (AMD EPYC), summing to 27 s.", "r²SCAN relaxation (23 atoms, 100 k-points, 5 steps): 10 s on 16 vCPUs (AMD EPYC).", "r²SCAN single point with band energies (23 atoms, 128 k-points, bands at 65 k-points): 14 s on 16 vCPUs (AMD EPYC).", "r²SCAN single point with density of states (23 atoms, 75 k-points, 600-point k-mesh for the density of states): 9 s on 16 vCPUs (AMD EPYC).", "r²SCAN+SOC single point with density of states (23 atoms, 75 k-points, 600-point k-mesh for the density of states): 44 s on 16 vCPUs (AMD EPYC).", "Together these used 31 vCPU-minutes."]}}